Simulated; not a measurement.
{"series": "Al(CH3)2Cl* + RuF5* → Al(CH3)2ClF* + RuF4*, on the clean faces of conductors", "what_changes": "the face", "about": "These values are gathered from the members' own records, and the series may have further members that aren't given here. A pair of members is compared in the methods that have both. The methods disagree on it if two put it in opposite orders, each by more than any stated margin, and it's otherwise too close to tell if one is within that margin. Signs are counted likewise. A percentage is null where the mean size is within the margin. Agreement between methods doesn't show that they're right.", "quantities": [{"quantity": "the reaction's energy, in eV", "methods_and_checks": ["Plane-wave PAW DFT. rev-vdW-DF2 made the structures and vibrations, from starts that learned potentials proposed, and r²SCAN+rVV10, optB88-vdW and RPBE are single points on those structures. optB88-vdW is close kin to rev-vdW-DF2, so their agreement shows little, and RPBE has no dispersion, so it binds large fragments too weakly. A star marks what is adsorbed. Each fragment is alone in its cell on a clean face, where a film that grows is crowded and rough. Energies are electronic, with no zero-point energy unless they say so. Against 9 binding energies of H, O and small molecules on Ru, Rh and Ir, derived from measurements, the mean absolute error was 0.33 eV (29% of the mean size) in rev-vdW-DF2, 0.49 (43%) in r²SCAN+rVV10, 0.33 (29%) in optB88-vdW and 0.29 (25%) in RPBE. In rev-vdW-DF2, all of them were too strong. RPBE's error is mostly that of NH₃ and two alkanes, which it binds too weakly or not at all. In rev-vdW-DF2, 7 differences between them of over 0.2 eV (0.61 on average) were 25% off, and 100% had the right sign. So rev-vdW-DF2 missed our pass mark (0.2 eV and 25%, with differences under 50% off and 85% right in sign). Trends between faces are barely tested. No measured case had a halogen, a precursor or a large ligand, or was on Mo or a compound. In all 26 whole reactions that were checked against tabulated enthalpies (of metal halides, carbonyls and RuO₄), all four methods put the way from the gaseous precursor to the film too far uphill, by a mean 1.6 to 1.9 eV a molecule (47% to 57% of the mean size). Their spread doesn't show this error, and how it's shared among the steps is unknown."], "members": [{"member": "RuAl(100)", "rev-vdW-DF2": -2.05, "r²SCAN+rVV10": -2.06, "optB88-vdW": -2.19, "RPBE": -2.2}, {"member": "RuAl(110)", "note": "RuF4* has a moment, but r²SCAN+rVV10 would make the whole slab a magnet. So that method ran without spin, and its energy includes rev-vdW-DF2's change with spin, of -0.00 eV.", "rev-vdW-DF2": -1.24, "r²SCAN+rVV10": -1.2, "optB88-vdW": -1.2, "RPBE": -0.96}], "agreement": {"margin": 0.05, "all methods but RPBE": {"on_each_member's_sign": {"agree": 2, "disagree": 0}, "on_each_pair's_order": {"agree": 1, "disagree": 0}}, "all methods": {"on_each_member's_sign": {"agree": 2, "disagree": 0}, "on_each_pair's_order": {"agree": 1, "disagree": 0}}, "r²SCAN+rVV10 against rev-vdW-DF2": {"on_each_member's_sign": {"agree": 2, "disagree": 0}, "on_each_pair's_order": {"agree": 1, "disagree": 0}, "mean_difference": 0.015, "mean_absolute_difference_as_percent_of_the_mean_size": 1.5, "mean_absolute_difference_in_changes_between_members_as_percent_of_their_mean_size": 6.2}, "optB88-vdW against rev-vdW-DF2": {"on_each_member's_sign": {"agree": 2, "disagree": 0}, "on_each_pair's_order": {"agree": 1, "disagree": 0}, "mean_difference": -0.05, "mean_absolute_difference_as_percent_of_the_mean_size": 5.5, "mean_absolute_difference_in_changes_between_members_as_percent_of_their_mean_size": 22.2}, "RPBE against rev-vdW-DF2": {"on_each_member's_sign": {"agree": 2, "disagree": 0}, "on_each_pair's_order": {"agree": 1, "disagree": 0}, "mean_difference": 0.065, "mean_absolute_difference_as_percent_of_the_mean_size": 13.1, "mean_absolute_difference_in_changes_between_members_as_percent_of_their_mean_size": 53.1}}}, {"quantity": "the barrier, as the rise from the reactants to the highest of them, the top and the products, in eV", "methods_and_checks": ["Plane-wave PAW DFT. rev-vdW-DF2 made the structures and vibrations, from starts that learned potentials proposed, and r²SCAN+rVV10, optB88-vdW and RPBE are single points on those structures. optB88-vdW is close kin to rev-vdW-DF2, so their agreement shows little, and RPBE has no dispersion, so it binds large fragments too weakly. A star marks what is adsorbed. Each fragment is alone in its cell on a clean face, where a film that grows is crowded and rough. Energies are electronic, with no zero-point energy unless they say so. Against 15 barriers of small molecules on Ru, Rh, Ir and NiAl, derived from measurements (three are those of functionals that match molecular beams, one of them RPBE), the mean absolute error was 0.41 eV (46% of the mean size) in rev-vdW-DF2, 0.50 (55%) in r²SCAN+rVV10, 0.35 (39%) in optB88-vdW and 0.16 (18%) in RPBE. On average rev-vdW-DF2 put the 7 from the gas 0.56 eV (77%) too low, the 5 splittings on the surface 0.29 eV (31%) too low and the 3 recombinations 0.28 eV (22%) too high. In rev-vdW-DF2, 29 differences between them of over 0.2 eV (0.87 on average) were 58% off, and 86% had the right sign. So rev-vdW-DF2 missed our pass mark (0.2 eV and 25%, with differences under 50% off and 85% right in sign). RPBE met it. Trends between faces are barely tested. No measured case had a halogen, a precursor or a large ligand, or was on Mo or a silicide. In all 26 whole reactions that were checked against tabulated enthalpies (of metal halides, carbonyls and RuO₄), all four methods put the way from the gaseous precursor to the film too far uphill, by a mean 1.6 to 1.9 eV a molecule (47% to 57% of the mean size). Their spread doesn't show this error, and how it's shared among the steps is unknown."], "members": [{"member": "RuAl(100)", "rev-vdW-DF2": 0.5, "r²SCAN+rVV10": 0.53, "optB88-vdW": 0.46, "RPBE": 0.55}, {"member": "RuAl(110)", "note": "On the lowest proposed path DFT couldn't converge this step's saddle, so the barrier is only an estimate, which may be too high or too low. Further bonds part past its top. RuF4* has a moment, but r²SCAN+rVV10 would make the whole slab a magnet. So that method ran without spin, and its energy includes rev-vdW-DF2's change with spin, of -0.00 eV. ", "rev-vdW-DF2": 0.25, "r²SCAN+rVV10": 0.18, "optB88-vdW": 0.34, "RPBE": 0.19}], "agreement": {"margin": 0.05, "all methods but RPBE": {"on_each_member's_sign": {"agree": 2, "disagree": 0}, "on_each_pair's_order": {"agree": 1, "disagree": 0}}, "all methods": {"on_each_member's_sign": {"agree": 2, "disagree": 0}, "on_each_pair's_order": {"agree": 1, "disagree": 0}}, "r²SCAN+rVV10 against rev-vdW-DF2": {"on_each_member's_sign": {"agree": 2, "disagree": 0}, "on_each_pair's_order": {"agree": 1, "disagree": 0}, "mean_difference": -0.02, "mean_absolute_difference_as_percent_of_the_mean_size": 13.3, "mean_absolute_difference_in_changes_between_members_as_percent_of_their_mean_size": 40.0}, "optB88-vdW against rev-vdW-DF2": {"on_each_member's_sign": {"agree": 2, "disagree": 0}, "on_each_pair's_order": {"agree": 1, "disagree": 0}, "mean_difference": 0.025, "mean_absolute_difference_as_percent_of_the_mean_size": 17.3, "mean_absolute_difference_in_changes_between_members_as_percent_of_their_mean_size": 52.0}, "RPBE against rev-vdW-DF2": {"on_each_member's_sign": {"agree": 2, "disagree": 0}, "on_each_pair's_order": {"agree": 1, "disagree": 0}, "mean_difference": -0.005, "mean_absolute_difference_as_percent_of_the_mean_size": 14.7, "mean_absolute_difference_in_changes_between_members_as_percent_of_their_mean_size": 44.0}}}]}